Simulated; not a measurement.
{"formula": "LiSrSeCl", "space_group": "R-3m", "property": "orbital make-up of the electronic states", "method": {"name": "r²SCAN+rVV10, with Löwdin's projections of the states", "program": "our DFT code", "known_error": "In our tests on 61 crystals, our DFT code and VASP agreed within 0.05 eV on a centre and 1 point on a share nine times in ten, but another choice of orbitals often changes a share by 10 to 60% of itself, and typically moves a centre by 0.1 eV, or by 0.3 for an early metal's d and 0.7 for a metal's p."}, "notes": ["Our DFT code projects the states on free atoms' orbitals, made orthogonal by Löwdin's method, and our own script averages over energy, so counts and shares are approximate.", "A shell's centre is the mean energy of the middle 80% of its filled states, over all its element's atoms, and its marks are the means around their 10% and 90% points. Its count includes its share of the bonds, so a formally empty shell has one too.", "Energies are from the valence-band top, and states are counted down to −17 eV. A shell may have gaps between its marks, so its centre is a mean and needn't be a level. Weight in a distant band can pull a mark far out, and the centre too.", "The shares of the highest filled and the lowest empty state are means over any states that are degenerate with them. Those within 0.3 eV can differ, since a flatter band nearby can outweigh that state.", "The rest of the states lies in shells that aren't named, such as most elements' outer s, or in no orbital, as between the atoms. Most metals' empty p shells aren't projected on, so their neighbours' counts and shares take in part of that weight.", "The empty d shell of Sr is projected on for the shares, and not for the counts.", "The d shell of Sr is wide enough to take in part of the neighbours' states, so its weight in the filled states can be too high.", "These states are calculated without spin–orbit coupling, which would split Se 4p.", "The remaining notes are on the crystal's structure and ground state.", "The gap in r²SCAN+rVV10 is typically 20 to 30% too narrow, by our tests."], "structure": {"cell": {"a": 4.409, "c": 36.225}, "sites": [["Li", "6c", 0, 0, 0.1903], ["Sr", "6c", 0, 0, 0.4028], ["Se", "6c", 0, 0, 0.1197], ["Cl", "6c", 0, 0, 0.3007]], "relaxed_in": "r²SCAN+rVV10", "starting_structure": "a calculated one from the Alexandria database"}, "values": {"filled_shells": {"Se 4p": {"electrons_per_atom": 5.4, "centre_eV": -0.92, "lower_mark_eV": -1.9, "upper_mark_eV": -0.3}, "Cl 3p": {"electrons_per_atom": 5.8, "centre_eV": -2.86, "lower_mark_eV": -3.5, "upper_mark_eV": -2.1}}, "shares_within_0.3_eV_of_the_valence_band_top_percent": {"Se 4p": 88, "Sr 4d": 7, "Cl 3p": 3, "the rest": 2}, "shares_within_0.3_eV_of_the_conduction_band_bottom_percent": {"Sr 4d": 71, "Cl 3p": 3, "Se 4p": 2, "the rest": 24}, "shares_of_the_highest_filled_state_percent": {"Se 4p": 90, "Sr 4d": 6, "Cl 3p": 3, "the rest": 1}, "shares_of_the_lowest_empty_state_percent": {"Sr 4d": 73, "Cl 3p": 2, "Se 4p": 2, "the rest": 23}}, "ground_state": {"method": "r²SCAN+rVV10", "program": "our DFT code", "energy_above_hull_meV_per_atom": 70, "magnetic_order": "none"}, "run_times": {"this_property": ["Our DFT code, r²SCAN+rVV10 single point with density of states, 2 runs (8 atoms, 7×7×7 k-mesh, 15×15×15 k-mesh for the density of states): 18 to 24 s each on 16 vCPUs (Intel Xeon).", "Of these, the runs added for the analysis of the shells (methods run: r²SCAN+rVV10) used 6.4 vCPU-minutes.", "Of these, the runs added for the analysis of the band edges (methods run: r²SCAN+rVV10) used 4.8 vCPU-minutes.", "A calculation may also rest on runs that weren't added for it."]}}